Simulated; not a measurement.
{"formula": "RbLu(SeO4)2", "space_group": "C2/m", "property": "band gap", "method": {"name": "HSE06, without phonons or spin–orbit coupling, but for the values that name the coupling", "program": "dft"}, "notes": ["Coordinates of k are in the reciprocal axes of the conventional cell."], "values": {"band_gap_eV": 6.04, "gap_type": "indirect", "valence_top_at": "zone-boundary point k = (1, 0, 0)", "conduction_bottom_at": "Γ", "least_direct_gap_eV": 6.1, "least_direct_gap_at": "Γ", "band_gap_with_spin_orbit_eV": 5.99}, "structure": {"cell": {"a": 8.935, "b": 5.684, "c": 8.48, "beta": 94.39}, "sites": [["Rb", "2a", 0, 0, 0], ["Lu", "2c", 0, 0, 0.5], ["Se", "4i", 0.372, 0, 0.711], ["O", "4i", 0.2394, 0, 0.5653], ["O", "4i", 0.3115, 0, 0.8855], ["O", "8j", 0.0227, 0.2649, 0.3125]], "relaxed_in": "r²SCAN", "starting_structure": "a guess, made by putting other elements into another crystal's structure, and relaxing or resizing it with learned potentials"}, "ground_state": {"method": "r²SCAN", "program": "dft", "energy_above_hull_meV_per_atom": 0, "band_gap_eV": 4.74, "magnetic_order": "none"}, "notes_on_the_results": {"notes": ["The gap with spin–orbit coupling is HSE06's, less the 0.05 eV that the coupling takes from the gap in r²SCAN on this structure."], "on_the_method": {"known_error": "In our tests on 19 crystals other than halides to which it gave over 6 eV, HSE06 missed the measured gap, mostly an edge of absorption, by 0.65 eV on average, and was usually too narrow."}}, "run_times": {"this_property": ["HSE06 single point with band energies (12 atoms, 30 k-points, bands at 7 k-points): 23 s on 16 vCPUs (Intel Xeon).", "r²SCAN+SOC single point with band energies (12 atoms, 48 k-points, with a search for the band edges over many further k-points): 12 s on 16 vCPUs (Intel Xeon).", "Together these used 9.3 vCPU-minutes.", "Of these, the runs added for a study of the band edges with spin–orbit coupling (methods run: r²SCAN+SOC) used 3.2 vCPU-minutes.", "A calculation may also rest on runs that weren't added for it."]}}